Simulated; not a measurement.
{"series": "Exchange of hydroxide, oxide or water for C₇H₆O₃, to give Hf(IV) with 1 × salicylate, at a net charge of q", "what_changes": "the net charge q, by protons", "about": "These values are gathered from the members' own records, and the series may have further members that aren't given here. A pair of members is compared in the methods that have both. The methods disagree on it if two put it in opposite orders, each by more than any stated margin, and it's otherwise too close to tell if one is within that margin. Signs are counted likewise. A percentage is null where the mean size is within the margin. Agreement between methods doesn't show that they're right.", "quantities": [{"quantity": "log₁₀ K of exchange, with 12 outer waters", "methods_and_checks": ["Single points in def2-TZVPD and SMD water, with any CCSD(T) in a local approximation (DLPNO) and near its basis limit, on B3LYP-D4's structures and vibrations of the lowest forms that a learned potential proposed, at 25 °C. Any CCSD(T) has ωB97M-V's outer waters. All methods share their arrangements, which scatter by about 6 kJ/mol a solute, so small differences between members may be chance. We found too few measured constants of this sort to check it. As a rough guide, this is the check of our binding constants. Against 553 binding constants that were measured, or follow from measured constants, ωB97M-V's values with 12 outer waters were 2.5 powers of ten off on average (50% of their mean size), with a mean error of +1.8."], "members": [{"member": "q = +2", "note": "[Hf(OH)₂(H₂O)₆]²⁺ + C₇H₆O₃ ⇌ [Hf(C₇H₄O₃)(H₂O)₆]²⁺ + 2 H₂O.", "ωB97M-V": 10.2, "PBE0-D3(BJ)": 9.8, "r²SCAN-D4": 8.6}, {"member": "q = 0", "note": "[Hf(OH)₄(H₂O)₂] + C₇H₆O₃ ⇌ [Hf(C₇H₄O₃)(OH)₂(H₂O)₃] + H₂O.", "ωB97M-V": 6.7, "PBE0-D3(BJ)": 4.7, "r²SCAN-D4": 5.6}, {"member": "q = −2", "note": "[Hf(OH)₆]²⁻ + C₇H₆O₃ ⇌ [Hf(C₇H₄O₃)(OH)₄]²⁻ + 2 H₂O. Its record lists a doubt.", "ωB97M-V": 13.1, "PBE0-D3(BJ)": 13.6, "r²SCAN-D4": 12.6, "CCSD(T)": 14.3}], "agreement": {"margin": 0.5, "all methods": {"on_each_member's_sign": {"agree": 3, "disagree": 0}, "on_each_pair's_order": {"agree": 3, "disagree": 0}}, "PBE0-D3(BJ) against ωB97M-V": {"on_each_member's_sign": {"agree": 3, "disagree": 0}, "on_each_pair's_order": {"agree": 3, "disagree": 0}, "mean_difference": -0.633, "mean_absolute_difference_as_percent_of_the_mean_size": 9.7, "mean_absolute_difference_in_changes_between_members_as_percent_of_their_mean_size": 39.1}, "r²SCAN-D4 against ωB97M-V": {"on_each_member's_sign": {"agree": 3, "disagree": 0}, "on_each_pair's_order": {"agree": 3, "disagree": 0}, "mean_difference": -1.07, "mean_absolute_difference_as_percent_of_the_mean_size": 10.7, "mean_absolute_difference_in_changes_between_members_as_percent_of_their_mean_size": 17.2}}}, {"quantity": "log₁₀ K of exchange, with no outer waters", "methods_and_checks": ["Single points in def2-TZVPD and SMD water, with any CCSD(T) in a local approximation (DLPNO) and near its basis limit, on B3LYP-D4's structures and vibrations of the lowest forms that a learned potential proposed, at 25 °C. Each species' form was chosen by ωB97M-V, allowing for outer waters, and so needn't be its lowest without them, or in another method. We found too few measured constants of this sort to check it. As a rough guide, this is the check of our binding constants. Against 553 binding constants that were measured, or follow from measured constants, ωB97M-V's values with no outer waters were 9.3 powers of ten off on average (185% of their mean size), with a mean error of +9.3."], "members": [{"member": "q = +2", "note": "[Hf(OH)₂(H₂O)₆]²⁺ + C₇H₆O₃ ⇌ [Hf(C₇H₄O₃)(H₂O)₆]²⁺ + 2 H₂O.", "ωB97M-V": 5.3, "PBE0-D3(BJ)": 5.3, "r²SCAN-D4": 3.9, "LC-ωPBE-D3(BJ)": 6.3}, {"member": "q = 0", "note": "[Hf(OH)₄(H₂O)₂] + C₇H₆O₃ ⇌ [Hf(C₇H₄O₃)(OH)₂(H₂O)₃] + H₂O.", "ωB97M-V": 4.9, "PBE0-D3(BJ)": 3.9, "r²SCAN-D4": 4.3, "LC-ωPBE-D3(BJ)": 4.7}, {"member": "q = −2", "note": "[Hf(OH)₆]²⁻ + C₇H₆O₃ ⇌ [Hf(C₇H₄O₃)(OH)₄]²⁻ + 2 H₂O. Its record lists a doubt.", "ωB97M-V": 15.3, "PBE0-D3(BJ)": 15.8, "r²SCAN-D4": 15.0, "LC-ωPBE-D3(BJ)": 16.1, "CCSD(T)": 16.4}], "agreement": {"margin": 0.5, "all methods": {"on_each_member's_sign": {"agree": 3, "disagree": 0}, "on_each_pair's_order": {"agree": 2, "disagree": 0, "too_close_to_tell": 1}}, "PBE0-D3(BJ) against ωB97M-V": {"on_each_member's_sign": {"agree": 3, "disagree": 0}, "on_each_pair's_order": {"agree": 2, "disagree": 0, "too_close_to_tell": 1}, "mean_difference": -0.167, "mean_absolute_difference_as_percent_of_the_mean_size": 5.9, "mean_absolute_difference_in_changes_between_members_as_percent_of_their_mean_size": 14.4}, "r²SCAN-D4 against ωB97M-V": {"on_each_member's_sign": {"agree": 3, "disagree": 0}, "on_each_pair's_order": {"agree": 2, "disagree": 0, "too_close_to_tell": 1}, "mean_difference": -0.767, "mean_absolute_difference_as_percent_of_the_mean_size": 9.0, "mean_absolute_difference_in_changes_between_members_as_percent_of_their_mean_size": 10.6}, "LC-ωPBE-D3(BJ) against ωB97M-V": {"on_each_member's_sign": {"agree": 3, "disagree": 0}, "on_each_pair's_order": {"agree": 2, "disagree": 0, "too_close_to_tell": 1}, "mean_difference": 0.533, "mean_absolute_difference_as_percent_of_the_mean_size": 7.8, "mean_absolute_difference_in_changes_between_members_as_percent_of_their_mean_size": 11.5}}}, {"quantity": "the product's shortest bond from the centre to that ligand, in Å", "methods_and_checks": ["B3LYP-D4 in C-PCM water, with no outer waters. Each species' form was chosen by ωB97M-V, allowing for outer waters, and so needn't be its lowest without them, or in another method."], "members": [{"member": "q = +2", "note": "In [Hf(C₇H₄O₃)(H₂O)₆]²⁺.", "B3LYP-D4": 2.018}, {"member": "q = 0", "note": "In [Hf(C₇H₄O₃)(OH)₂(H₂O)₃].", "B3LYP-D4": 2.085}, {"member": "q = −2", "note": "In [Hf(C₇H₄O₃)(OH)₄]²⁻.", "B3LYP-D4": 2.127}]}]}